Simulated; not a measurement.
{"conductor": "Ru (hcp)", "boundary": "(11-24)[1-100] symmetric tilt boundary", "disorientation_deg": 76, "guest": "W", "series": ["The resistance that guests add to the (11-24)[1-100] symmetric tilt boundary of Ru (hcp)", "The resistance that W adds to conductors' grain boundaries"], "method": "Landauer transmission at zero bias between two semi-infinite perfect crystals, from plane-wave PAW DFT in our DFT code, in r²SCAN, PBEsol and LAK (the meta-GGA of Lebeda, Aschebrock and Kümmel), all on one structure. The junction's potential comes from a slab of 118 atoms, with about 15 Å or more of each crystal, k-points that span 38 Å or more, a Gaussian smearing of 0.1 eV and no search for lower electronic states. Each crystal's potential comes from a bulk run of its own. The plane waves fade out smoothly around 450 eV in r²SCAN, 360 eV in PBEsol and 570 eV in LAK. The conductance per area, G, is averaged over the electrons' energies at 300 K, with the atoms at rest, and is summed over 652 inequivalent k-points in r²SCAN, which the program refined. With G₁ and G₂ the perfect crystals' ballistic conductances, the specific resistance is 1/G − (1/G₁ + 1/G₂)/2, a formula that takes the arriving electrons' directions to be randomised. 1 fΩ m² is 10⁻¹⁵ Ω m². Those sizes and methods are of the cell with 3.1 guests per nm². The clean boundary has the same cutoffs, in its own repeat.", "structure_found_by": "The clean boundary is flat, ordered and at 0 K. 1,062 trials on interatomic potentials, ranked by the learned potential PET-MAD, proposed its forms. r²SCAN relaxed the best in a periodic bicrystal, whose boundaries are about 13 Å apart, and this is the lowest that ended soundly, or the simplest that ties with it. It was then set between two perfect crystals at r²SCAN's lattice, which were held at the offset of that bicrystal's grains, and r²SCAN relaxed the 20 Å between them again, in a slab with about 7 Å or more of each. At 1.55 guests per nm², a learned potential proposed the guest's sites, r²SCAN relaxed 6 of them, and the lowest sound one was taken. Each denser cell starts from that site in a smaller repeat, with no new search, so it needn't be the lowest form at its coverage, and whether it would form wasn't calculated. Every cell was relaxed as a bicrystal with guests at one of its two boundaries, whose grains could part and slide, and then between perfect crystals as the clean one was. The guests are an ordered array, and not a random one. The dilute guest had no moment over 0.1 μB, so no cell has spin.", "tests": "On 15 ordered grain boundaries in 11 conductors, 25 Å of each crystal in the slab changed the resistance by at most 0.5%. Relaxing a region about 10 Å thicker around each of those boundaries changed its resistance by at most 2%. As a second code, SIESTA with TBtrans repeated 200 of our smaller ordered boundaries in PBEsol, on the same structures and by the same formula. Of those, 95 had a guest, and 183 were drawn at random. It gave no result on 2 more. Our DFT code's whole resistance differed from SIESTA's by a median 1.3%, and by at most 20%. In seven null tests, in which the guest was the host's own atom in a shaken supercell, the resistance came within 1.5% of the clean boundary's, and our margin for a real change is twice that. Without the refined run, what the guests add in the main method moved by a median 0.2% of the clean boundary's resistance, and by at most 3%, in 51 cells of 19 cases. A null test at copper's coherent twin was then 3.6% off, so without that run the margin is 7% at a boundary that reflects under a tenth.", "lab_check": "We found no usable measurement of what a known amount of an impurity adds to a boundary's resistance. On elemental metals' clean boundaries this method missed its lab check, as in earlier studies, since real polycrystals resisted up to several times as much.", "the_dilute_site": {"about": "In r²SCAN, PBEsol and RPBE, on r²SCAN's structures, scaled to each method's lattice, at a fixed length and at 0 K. A negative energy favours the boundary over the guest's lowest site in the bulk. In 20 tests, twice the area moved such an energy by about 0.04 eV on average (3 to 6% of the mean size), and by 0.2 eV at most. The lab check above isn't of these energies.", "sort": "in place of Ru", "distance_from_the_boundary's_plane_A": 1.64, "segregation_energy_eV": {"r²SCAN": -0.1, "PBEsol": -0.13, "RPBE": -0.08}}, "by_coverage": [{"guests_per_nm2": 1.55, "guests'_spacing_along_their_rows_and_between_those_A": [8.3, 7.7], "doubts": ["Some of these results are doubtful; see the notes after them."], "results": {"r²SCAN": {"specific_resistance_fOhm_m2": 0.74, "conductance_per_fOhm_m2": 0.7646, "perfect_crystal's_ballistic_conductance_per_fOhm_m2": 1.76, "percent_of_channels_reflected": 56.6, "program's_estimate_of_the_k_sum's_error_in_the_conductance_percent": 0.9}, "PBEsol": {"specific_resistance_fOhm_m2": 0.737, "conductance_per_fOhm_m2": 0.7648, "perfect_crystal's_ballistic_conductance_per_fOhm_m2": 1.75, "percent_of_channels_reflected": 56.4, "program's_estimate_of_the_k_sum's_error_in_the_conductance_percent": 0.9}, "LAK": {"specific_resistance_fOhm_m2": 0.75, "conductance_per_fOhm_m2": 0.7599, "perfect_crystal's_ballistic_conductance_per_fOhm_m2": 1.77, "percent_of_channels_reflected": 57.0, "program's_estimate_of_the_k_sum's_error_in_the_conductance_percent": 0.8}}, "clean_boundary's_specific_resistance_fOhm_m2": {"r²SCAN": 0.743, "PBEsol": 0.741, "LAK": 0.749}, "added_resistance_fOhm_m2": {"r²SCAN": -0.003, "PBEsol": -0.004, "LAK": 0.001}, "added_as_percent_of_the_clean": {"r²SCAN": 0, "PBEsol": -1, "LAK": 0}, "agreement": "The change is within our margin of 3% in every method.", "in_r²SCAN": {"guest's_neighbours_within_1.25_times_its_shortest_bonds_A": {"Ru": [2.61, 2.65, 2.65, 2.65, 2.68, 2.68, 2.72, 2.77, 2.78, 2.81, 2.86]}, "widening_over_the_clean_boundary_A": 0.01, "grains'_slide_from_the_start_A": 0.02, "largest_change_in_a_distance_under_3.5_A_from_the_start_A": 0.01, "guest's_Bader_charge_e": 0.9}, "notes_on_the_results": {"doubts": ["In r²SCAN and PBEsol and LAK this cell or the clean one lacks the second, refined self-consistent run, so their difference is less sure.", "In the transmission's longer slab r²SCAN leaves a force of 0.18 eV/Å on a relaxed atom."]}}, {"guests_per_nm2": 3.1, "guests'_spacing_along_their_rows_and_between_those_A": [4.7, 6.9], "doubts": ["Some of these results are doubtful; see the notes after them."], "results": {"r²SCAN": {"specific_resistance_fOhm_m2": 0.751, "conductance_per_fOhm_m2": 0.7584, "perfect_crystal's_ballistic_conductance_per_fOhm_m2": 1.76, "percent_of_channels_reflected": 57.0, "program's_estimate_of_the_k_sum's_error_in_the_conductance_percent": 0.9}, "PBEsol": {"specific_resistance_fOhm_m2": 0.745, "conductance_per_fOhm_m2": 0.7598, "perfect_crystal's_ballistic_conductance_per_fOhm_m2": 1.75, "percent_of_channels_reflected": 56.6, "program's_estimate_of_the_k_sum's_error_in_the_conductance_percent": 0.9}, "LAK": {"specific_resistance_fOhm_m2": 0.766, "conductance_per_fOhm_m2": 0.7509, "perfect_crystal's_ballistic_conductance_per_fOhm_m2": 1.77, "percent_of_channels_reflected": 57.5, "program's_estimate_of_the_k_sum's_error_in_the_conductance_percent": 0.9}}, "clean_boundary's_specific_resistance_fOhm_m2": {"r²SCAN": 0.743, "PBEsol": 0.741, "LAK": 0.749}, "added_resistance_fOhm_m2": {"r²SCAN": 0.008, "PBEsol": 0.004, "LAK": 0.017}, "added_as_percent_of_the_clean": {"r²SCAN": 1, "PBEsol": 1, "LAK": 2}, "agreement": "The change is within our margin of 3% in every method.", "in_r²SCAN": {"guest's_neighbours_within_1.25_times_its_shortest_bonds_A": {"Ru": [2.6, 2.63, 2.64, 2.66, 2.68, 2.69, 2.72, 2.79, 2.8, 2.83, 2.86]}, "widening_over_the_clean_boundary_A": 0.02, "grains'_slide_from_the_start_A": 0.09, "largest_change_in_a_distance_under_3.5_A_from_the_start_A": 0.05, "guest's_Bader_charge_e": 0.89}, "notes_on_the_results": {"doubts": ["In r²SCAN and PBEsol and LAK this cell or the clean one lacks the second, refined self-consistent run, so their difference is less sure.", "In the transmission's longer slab r²SCAN leaves a force of 0.18 eV/Å on a relaxed atom."]}}], "the_boundary": {"about": "In r²SCAN, for the clean boundary in the periodic bicrystal. A bond joins atoms within 3.24 Å. An atom is disturbed if its neighbours lie, as a root mean square, over a tenth of the shortest bond from their places in either grain.", "lattice_constants_A": [2.704, 2.704, 4.262], "energy_J_m2": 1.985, "excess_volume_A3_per_A2": 0.33, "repeat's_area_A2": 32.3, "the_boundary's_plane_is": "a mirror", "disturbed_atoms_per_nm2": 31.0, "net_bonds_missing_per_nm2": 18.6, "shortest_distances_A": {"bicrystal": {"Ru–Ru": 2.32}, "bulk": {"Ru–Ru": 2.64}}}, "structure_at_3.1_guests_per_nm2": {"guest's_place_among_the_atoms_between_counted_from_0": 19, "repeat_in_the_plane_A": [[4.6836, 0.0, 0.0], [0.0, 6.8859, 0.0]], "lower_crystal": {"fills_the_heights_below_A": 3.094, "vectors_A": [[4.6836, 0.0, 0.0], [0.0, 6.8859, 0.0], [-2.3418, 1.0619, 0.8369]], "atoms_A": [["Ru", 2.738, 7.016, 5.186], ["Ru", 4.299, 5.697, 6.86]]}, "atoms_between_A": [["Ru", 4.298, 1.432, 3.525], ["Ru", 2.739, 4.875, 3.523], ["Ru", 1.959, 2.496, 4.356], ["Ru", 0.397, 5.943, 4.352], ["Ru", 4.301, 3.57, 5.188], ["Ru", 2.735, 0.123, 5.187], ["Ru", 1.954, 4.631, 6.012], ["Ru", 0.394, 1.186, 6.019], ["Ru", 4.3, 5.686, 6.862], ["Ru", 2.737, 2.238, 6.872], ["Ru", 1.959, 6.74, 7.706], ["Ru", 0.392, 3.313, 7.704], ["Ru", 4.302, 0.936, 8.53], ["Ru", 2.733, 4.359, 8.552], ["Ru", 0.429, 5.423, 9.328], ["Ru", 1.914, 1.986, 9.335], ["Ru", 2.698, 6.482, 10.235], ["Ru", 4.337, 3.047, 10.258], ["Ru", 0.412, 0.707, 11.106], ["W", 1.95, 4.106, 11.256], ["Ru", 2.745, 1.68, 11.73], ["Ru", 4.298, 5.224, 11.731], ["Ru", 0.344, 2.706, 12.884], ["Ru", 1.896, 6.189, 12.91], ["Ru", 4.212, 5.157, 14.061], ["Ru", 2.648, 1.741, 14.061], ["Ru", 1.859, 4.152, 14.668], ["Ru", 0.333, 0.7, 14.686], ["Ru", 2.63, 6.491, 15.517], ["Ru", 4.251, 3.038, 15.521], ["Ru", 0.352, 5.424, 16.451], ["Ru", 1.84, 1.981, 16.46], ["Ru", 4.218, 0.919, 17.237], ["Ru", 2.656, 4.362, 17.236], ["Ru", 1.881, 6.752, 18.09], ["Ru", 0.307, 3.311, 18.09], ["Ru", 4.213, 5.678, 18.907], ["Ru", 2.66, 2.235, 18.911], ["Ru", 0.312, 1.185, 19.767], ["Ru", 1.876, 4.629, 19.768], ["Ru", 2.655, 0.125, 20.596], ["Ru", 4.217, 3.569, 20.595], ["Ru", 0.312, 5.946, 21.434], ["Ru", 1.875, 2.502, 21.435], ["Ru", 2.658, 4.873, 22.257], ["Ru", 4.213, 1.43, 22.256]], "upper_crystal": {"fills_the_heights_above_A": 22.688, "vectors_A": [[-4.6836, 0.0, 0.0], [0.0, -6.8859, 0.0], [2.3418, -1.0619, 0.8369]], "atoms_A": [["Ru", 4.216, 0.934, 17.248], ["Ru", 2.654, 2.253, 18.922]]}}, "run_times": ["r²SCAN relaxation between two leads, in our DFT code (78 atoms): 11 s on one H200.", "r²SCAN relaxation of a bicrystal and its third vector, in our DFT code, 2 runs (120 atoms): 37 to 173 s each on 32 vCPUs (AMD EPYC, Intel Xeon).", "r²SCAN relaxation between two leads, in our DFT code, 2 runs (78 to 156 atoms): 207 to 798 s each on 32 vCPUs (AMD EPYC 9755, Intel Xeon).", "r²SCAN transmission in our DFT code, 3 runs (118 to 236 atoms): 574 to 15,818 s each on 32 vCPUs (AMD EPYC, AMD EPYC 9755, Intel Xeon).", "PBEsol transmission in our DFT code, 3 runs (118 to 236 atoms): 804 to 5,107 s each on 32 vCPUs (AMD EPYC, AMD EPYC 9755, Intel Xeon).", "LAK transmission in our DFT code, in which at least one calculation stopped for want of memory (236 atoms): 878 s on 32 vCPUs (AMD EPYC 9755).", "LAK transmission in our DFT code, 3 runs (118 to 236 atoms): 1,221 to 13,452 s each on 32 vCPUs (AMD EPYC 9755, Intel Xeon).", "r²SCAN relaxation of a bicrystal and its third vector, in our DFT code, 2 runs (60 atoms): 25 to 157 s each on 16 vCPUs (AMD EPYC, Intel Xeon 6975P-C)."]}